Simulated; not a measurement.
{"formula": "Co4IrS8", "space_group": "C2/m", "property": "relaxed structure and formation energy", "method": {"name": "r²SCAN", "program": "dft", "known_error": "On magnetic metals in our tests, it missed measured formation enthalpies by 0.08 eV per atom and volumes by 2% on average. Its competing phases and elements may have used any of our builds. Put on one zero, their energies agreed within 0.13 meV per atom in nine of ten, but about one magnetic run in fifty ended in another state."}, "notes": ["A learned potential took the relaxation's first steps, and DFT finished it. No distortion of lower symmetry was looked for, except any that an order of spins or orbitals brings, so the crystal may be unstable against one.", "The hull is built from a list of measured and predicted phases of these elements, in the same method. Most of those were relaxed by a learned potential and then loosely by DFT, which in a few left the potential's cell as it was.", "In our tests the cohesive energies of 22 transition metals missed by 0.4 eV per atom on average, and a compound carries its elements' errors in proportion.", "A label such as Co1 counts that element's sites, in the structure's order.", "The formation energy is relative to ferromagnetic fcc Co (lower in r²SCAN than its usual form), fcc Ir and orthorhombic S₈.", "Our list of phases has no other structure of this formula, so none was compared.", "The magnetic orders were compared without spin–orbit coupling, which is strong on Ir, and can change which is lowest.", "r²SCAN can give a metal moments that are too large, or that the real one lacks, and can choose the wrong order."], "caution": "Some of these results are doubtful; see the notes after them.", "structure": {"cell": {"a": 10.315, "b": 6.726, "c": 7.707, "beta": 131.34}, "sites": [["Co", "4g", 0, 0.2654, 0], ["Co", "4i", 0.2692, 0, 0.5098], ["Ir", "2c", 0, 0, 0.5], ["S", "4i", 0.0191, 0, 0.8263], ["S", "4i", 0.4625, 0, 0.1616], ["S", "8j", 0.2215, 0.2423, 0.6677]], "relaxed_in": "r²SCAN", "before_relaxation": {"source": "a calculated one from the Alexandria database", "space_group": "C2/m", "cell": {"a": 10.246, "b": 6.774, "c": 7.709, "beta": 130.86}, "sites": [["Co", "4g", 0, 0.2658, 0], ["Co", "4i", 0.2696, 0, 0.51], ["Ir", "2c", 0, 0, 0.5], ["S", "4i", 0.0192, 0, 0.8278], ["S", "4i", 0.4634, 0, 0.1627], ["S", "8j", 0.2222, 0.2444, 0.6693]]}}, "values": {"formation_energy_eV_per_atom": -0.436, "energy_above_hull_meV_per_atom": 81, "cohesive_energy_eV_per_atom": 4.26, "band_gap_eV": 0.0, "states_at_fermi_level_per_eV_per_atom": 0.11, "unenhanced_sommerfeld_coefficient_mJ_per_K2_per_mol_of_atoms": 0.26, "density_g_per_cm3": 5.66, "volume_Å3_per_atom": 15.44, "magnetic_order": "antiferromagnetic", "kind_of_order_is_decided_in_this_method": false, "net_moment_μB_per_formula_unit": 0.0, "formation_energy_with_spin_orbit_eV_per_atom": -0.437, "band_gap_with_spin_orbit_eV": 0.0, "states_at_fermi_level_with_spin_orbit_per_eV_per_atom": null, "dimensions_of_bonding": 3, "is_polar": false, "nearest_neighbours_Å": {"Co–S": 2.19, "Ir–S": 2.38}, "neighbours": {"Co1": "6 S (2 at 2.20, 2 at 2.26 and 2 at 2.32 Å) [CoS₆ octahedron, angles 79 to 96°]", "Co2": "6 S at 2.19 to 2.32 Å and 1 Ir at 2.73 Å [CoS₆ octahedron, angles 82 to 101°]", "Ir": "6 S (4 at 2.38 and 2 at 2.39 Å) and 2 Co at 2.73 Å [IrS₆ octahedron, angles 87 to 93°]", "S1": "3 Co at 2.32 Å and 1 Ir at 2.39 Å", "S2": "3 Co (1 at 2.19 and 2 at 2.20 Å)", "S3": "3 Co (1 at 2.25, 1 at 2.26 and 1 at 2.27 Å) and 1 Ir at 2.38 Å"}, "shortest_distances_of_other_pairs_Å": {"Co–Co": 3.16}, "lowest_mixture_of_other_formulas": [{"formula": "Co3S4", "space_group": "Fd-3m", "share_of_atoms": 0.538, "formation_energy_eV_per_atom": -0.541, "structure_is_from": "the Materials Project"}, {"formula": "CoS2", "space_group": "Pa-3", "share_of_atoms": 0.231, "formation_energy_eV_per_atom": -0.46, "structure_is_from": "the Materials Project"}, {"formula": "IrS2", "space_group": "Pnma", "share_of_atoms": 0.231, "formation_energy_eV_per_atom": -0.52, "structure_is_from": "the Materials Project"}], "energy_above_that_mixture_meV_per_atom": 81}, "notes_on_the_results": {"notes": ["The values with spin–orbit coupling rest on a further run, with no atom moved and the spins started along c. All the others leave it out. The states vary steeply with energy near the Fermi level, so their average can be far from the density at that level itself.", "The states at the Fermi level are averaged over about 0.1 eV. Its bands overlap so little that this average may be what gives it most of them, so they and the Sommerfeld coefficient are only rough.", "Through its 6 S, Co1 shares edges with 6 Co, and corners with 4 Ir. Through its 6 S, Co2 shares a face with 1 Ir, edges with 6 Co, and corners with 2 Ir. Through its 6 S, Ir shares faces with 2 Co, and corners with 12 Co.", "The magnetic order is undecided, since the lowest states are too close to rank with confidence.", "It has no gap, as the valence and conduction bands overlap, by at least 0.07 eV.", "With spin–orbit coupling it has no gap, as the valence and conduction bands overlap by at least 0.05 eV. Without it there is none, as they overlap by at least 0.07 eV. The two overlaps come from different k-points, so a change in them needn't all be the coupling's.", "Its bands, in r²SCAN, touch or overlap only slightly, and that functional can close a real gap."]}, "run_times": {"relaxation_and_ground_state": ["The learned potential PET-OMat, first guess at the structure, which DFT may not use (13 atoms): 6 s on 4 vCPUs (Intel Xeon).", "r²SCAN single point (13 atoms, 45 k-points, spin-polarised): 13 s on 4 vCPUs (AMD EPYC).", "r²SCAN single point, 20 runs: from 7 s (13 atoms, 245 k-points, light settings) to 55 s (26 atoms, 256 k-points, spin-polarised) on 16 vCPUs (AMD EPYC), summing to 6.7 min.", "r²SCAN relaxation (13 atoms, 192 k-points, spin-polarised, 6 steps): 22 s on 16 vCPUs (AMD EPYC).", "r²SCAN single point with band energies, 3 runs (26 atoms, 256 k-points, spin-polarised): from 58 s (bands at 51 k-points) to 1.8 min (bands at 181 k-points) on 16 vCPUs (AMD EPYC), summing to 3.9 min.", "r²SCAN single point with density of states (26 atoms, 50 k-points, 400-point k-mesh for the density of states, spin-polarised): 91 s on 16 vCPUs (AMD EPYC).", "r²SCAN+SOC single point with density of states (26 atoms, 50 k-points, 400-point k-mesh for the density of states): 15 min on 16 vCPUs (AMD EPYC).", "r²SCAN+SOC single point with band energies (26 atoms, 50 k-points, bands at 13 k-points): 57 s on 16 vCPUs (AMD EPYC).", "Together these used 7.6 vCPU-hours."]}}